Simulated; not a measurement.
{"formula": "Ti3Ru4Zn", "space_group": "R-3m", "property": "surface energy and work function", "of": {"face": "(1 0 -1 1)", "terminations": ["Zn, with Ru at 0.46 Å beneath it as cut", "Ru, with Ti at 0.48 Å, Ru at 0.93 Å, Ti at 1.38 Å, Ru at 1.83 Å and Ti at 2.28 Å beneath it as cut"]}, "method": {"name": "r²SCAN on a slab", "program": "dft", "known_error": "In our r²SCAN tests, work functions were 0.2 eV too low on average and up to 0.7 (37 faces of 16 crystals), and five elements' mean surface energies within 21% of measurement; compounds' are untested."}, "notes": ["The surface stress is rough: in our test on one face of a metal, it went from 0.8 to 1.9 N/m with the mesh and the thickness.", "The cut breaks 26.1 Ti–Ru (2.59 to 2.69 Å), 16.3 Ru–Ru (3.01 to 3.13 Å), 13.1 Ru–Zn (2.63 to 2.67 Å), 9.8 Ti–Zn (2.98 Å) and 6.5 Ti–Ti (3.11 Å) bonds per nm², for the two new faces together.", "The slab's two sides differ, so its energy and stress are their means, and any pair of numbers is in the order of the terminations.", "The slab is bare and stoichiometric. A learned potential (PET-OMat) chose its cut and starting positions, from which r²SCAN relaxed it, with its middle held. A reconstruction may have been missed, and no other thickness was tried."], "structure": {"cell": {"a": 4.319, "c": 20.926}, "sites": [["Ti", "3a", 0, 0, 0], ["Ti", "6c", 0, 0, 0.2447], ["Ru", "6c", 0, 0, 0.1216], ["Ru", "6c", 0, 0, 0.3742], ["Zn", "3b", 0, 0, 0.5]], "relaxed_in": "r²SCAN", "starting_structure": "a guess, made by putting other elements into another crystal's structure, and relaxing or resizing it with learned potentials", "slab": {"atoms": 24, "thickness_A": 11.0, "surface_cell": {"a": 4.32, "b": 7.41, "gamma": 106.9}}}, "values": {"mean_surface_energy_J_per_m2": 2.65, "work_function_eV": [4.35, 3.93], "mean_tensile_surface_stress_averaged_over_directions_N_per_m": 2.1, "outer_atoms_move_out_from_slab_middle_A": [{"Zn": -0.09}, {"Ru": -0.21}]}, "ground_state": {"method": "r²SCAN", "program": "dft", "energy_above_hull_meV_per_atom": 4, "magnetic_order": "none"}, "notes_on_the_results": {"notes": ["Another cut of this face gives 2.64 J/m²."]}, "run_times": {"this_property": ["The learned potential PET-OMat, first guess at the structure, which DFT may not use (8 atoms): 8 s on 4 vCPUs (AMD EPYC).", "The learned potential PET-OMat, screening and relaxations of candidate slabs, 4 runs (at most 112 atoms): from 34 s (1 face) to 1.9 min (15 faces) on 16 vCPUs, summing to 3.9 min.", "r²SCAN relaxation in a fixed cell, 7 runs (cell with vacuum): from 15 s (16 atoms, 81 k-points, 5 steps) to 77 s (48 atoms, 27 k-points, 5 steps) on 16 vCPUs, summing to 5.5 min.", "r²SCAN single point, 2 runs: 72 s (16 atoms, 169 k-points, cell with vacuum) and 90 s (8 atoms, 1,690 k-points) on 4 vCPUs (Intel Xeon).", "r²SCAN single point, 10 runs: from 24 s (8 atoms, 1,872 k-points) to 2.0 min (16 atoms, 1,040 k-points) on 16 vCPUs, summing to 7.4 min.", "Together these used 4.7 vCPU-hours.", "These runs were for 7 cuts of its faces together."]}}